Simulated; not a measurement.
{"formula": "CrO3", "space_group": "Ama2", "property": "phonon spectrum", "method": {"name": "harmonic phonons by finite displacements in r²SCAN+rVV10", "program": "The DFT code for the forces and phonopy 4.13 for the interpolation, with our own scripts for the force constants and sums", "known_error": "In our tests of r²SCAN on insulators without moments, the highest optical frequency at Γ, without any longitudinal shift, was typically 1.3% from the measured one (91 crystals) and the entropy at 298 K 1.2% (62), with nine in ten within about 6 and 4%, but one soft polar mode was 30% too low."}, "notes": ["The force constants are from frozen waves at 14 distinct wavevectors, on a superlattice that is at least 11 Å across.", "The LO–TO splitting is from Born charges and ε∞ found by perturbation theory with r²SCAN.", "The optical frequencies at Γ are without the shift of the longitudinal modes.", "The sums over the modes are given whether or not the crystal survives to each temperature, and leave out anharmonicity and thermal expansion.", "An instability between the calculated wavevectors could be missed, as could a weak one to a uniform strain.", "The Debye temperature is that of a Debye spectrum with the same mean frequency, and can lie far from the usual one, which rests on the sound waves.", "Wavevectors q are in the reciprocal axes of the conventional cell. After ≡ comes the shortest equivalent one.", "The remaining notes are on the crystal's structure and ground state.", "The gap in r²SCAN+rVV10 is typically 20 to 30% too narrow, by our tests."], "caution": "Some of these results are doubtful; see the notes after them.", "structure": {"cell": {"a": 5.684, "b": 8.253, "c": 4.683}, "sites": [["Cr", "4b", 0.25, 0.1033, 0], ["O", "4a", 0, 0, 0.1158], ["O", "4b", 0.25, 0.1192, 0.6679], ["O", "4b", 0.25, 0.2778, 0.1313]], "relaxed_in": "r²SCAN+rVV10", "starting_structure": "a calculated one from the Materials Project"}, "values": {"has_imaginary_modes": false, "highest_frequency_cm-1": 1106, "optical_frequencies_at_gamma_cm-1": [80, 87, 102, 124, 225, 229, 242, 252, 330, 338, 351, 398, 427, 513, 585, 690, 924, 1039, 1041, 1056, 1068], "highest_longitudinal_frequency_at_gamma_cm-1": 1106, "frequencies_at_zone_boundary_cm-1": {"q = (0, 0, 1) ≡ (0, 1, 0)": [28, 49, 60, 86, 95, 110, 119, 213, 218, 223, 251, 324, 349, 358, 390, 420, 518, 577, 688, 947, 1058, 1059, 1074, 1083], "q = (1/2, 1/2, 1/2)": [33, 61, 79, 84, 99, 103, 190, 191, 227, 231, 266, 273, 354, 357, 409, 412, 536, 542, 864, 881, 1052, 1059, 1079, 1094], "q = (0, 1/2, 1/2)": [41, 52, 61, 77, 82, 105, 109, 204, 210, 243, 245, 325, 342, 361, 403, 420, 513, 580, 688, 914, 1042, 1067, 1081, 1100], "q = (1/2, 0, 1) ≡ (1/2, 1, 0)": [44, 44, 70, 70, 114, 114, 193, 193, 231, 231, 271, 271, 355, 355, 406, 406, 542, 542, 882, 882, 1062, 1062, 1069, 1069], "q = (1/2, 0, 0)": [48, 48, 62, 62, 121, 121, 194, 194, 235, 235, 269, 269, 360, 360, 409, 409, 542, 542, 950, 950, 1044, 1044, 1060, 1060]}, "dispersion_cm-1": {"(ζ, 0, 0)": {"ζ = 0": [0, 0, 0, 80, 88, 102, 124, 225, 229, 242, 252, 330, 346, 351, 398, 427, 513, 585, 924, 971, 1039, 1041, 1056, 1068], "ζ = 1/8*": [11, 15, 41, 75, 99, 108, 123, 221, 231, 241, 251, 326, 348, 353, 398, 425, 514, 582, 926, 970, 1040, 1042, 1056, 1068], "ζ = 1/4*": [25, 30, 63, 67, 117, 121, 133, 214, 232, 242, 247, 312, 353, 356, 400, 421, 520, 571, 932, 965, 1041, 1042, 1057, 1066], "ζ = 3/8*": [38, 46, 60, 68, 120, 121, 169, 206, 233, 241, 251, 292, 358, 359, 404, 415, 529, 557, 940, 959, 1043, 1043, 1057, 1063], "ζ = 1/2": [48, 48, 62, 62, 121, 121, 194, 194, 235, 235, 269, 269, 360, 360, 409, 409, 542, 542, 950, 950, 1044, 1044, 1060, 1060]}, "(0, ζ, 0)": {"ζ = 0": [0, 0, 0, 81, 87, 102, 124, 225, 229, 242, 252, 334, 338, 351, 398, 428, 513, 585, 690, 955, 1041, 1056, 1068, 1083], "ζ = 1/4*": [12, 21, 28, 75, 78, 114, 125, 220, 226, 242, 253, 333, 339, 352, 397, 426, 514, 584, 690, 954, 1044, 1056, 1069, 1083], "ζ = 1/2": [19, 43, 51, 62, 77, 123, 124, 212, 220, 238, 253, 330, 343, 356, 394, 423, 516, 581, 689, 951, 1051, 1057, 1071, 1083], "ζ = 3/4*": [23, 51, 59, 71, 88, 119, 121, 212, 215, 230, 252, 326, 347, 358, 391, 421, 517, 578, 688, 948, 1056, 1058, 1073, 1083], "ζ = 1": [28, 49, 60, 86, 95, 110, 119, 213, 218, 223, 251, 324, 349, 358, 390, 420, 518, 577, 688, 947, 1058, 1059, 1074, 1083]}, "(0, 0, ζ)": {"ζ = 0": [0, 0, 0, 80, 87, 102, 125, 225, 229, 242, 253, 330, 338, 351, 398, 427, 519, 585, 690, 924, 1039, 1056, 1060, 1106], "ζ = 1/4*": [13, 28, 57, 85, 87, 94, 109, 221, 223, 241, 249, 328, 340, 355, 402, 423, 517, 584, 689, 916, 1041, 1063, 1068, 1104], "ζ = 1/2": [46, 55, 77, 82, 86, 89, 94, 207, 220, 236, 244, 325, 346, 358, 403, 418, 513, 580, 688, 914, 1045, 1070, 1080, 1099], "ζ = 3/4*": [50, 52, 70, 84, 84, 99, 107, 210, 218, 227, 247, 324, 354, 354, 396, 418, 515, 578, 688, 932, 1049, 1075, 1075, 1088], "ζ = 1": [28, 49, 60, 86, 95, 110, 119, 213, 218, 223, 251, 324, 349, 358, 390, 420, 518, 577, 688, 947, 1058, 1059, 1074, 1083]}}, "density_of_states": {"bin_width_cm-1": 100, "percent_of_modes": [19, 11, 17, 12, 7, 8, 0, 2, 2, 4, 17, 0]}, "mean_frequency_cm-1": 433, "mean_frequency_by_element_cm-1": {"Cr": 421, "O": 437}, "debye_temperature_of_the_mean_frequency_K": 831, "widest_gap_cm-1": 103, "branch_groups": [{"branches": 14, "range_cm-1": [0, 361], "kinetic_energy_percent": {"O": 76, "Cr": 24}}, {"branches": 2, "range_cm-1": [390, 428], "kinetic_energy_percent": {"O": 90}}, {"branches": 2, "range_cm-1": [511, 585], "kinetic_energy_percent": {"Cr": 54, "O": 46}}, {"branches": 2, "range_cm-1": [688, 971], "kinetic_energy_percent": {"O": 83, "Cr": 17}}, {"branches": 4, "range_cm-1": [1039, 1106], "kinetic_energy_percent": {"O": 76, "Cr": 24}}], "zero_point_energy_meV_per_atom": 80.6, "vibrational_free_energy_meV_per_atom": {"50 K": 80, "100 K": 77, "200 K": 64, "298 K": 44, "600 K": -50, "1000 K": -227}, "vibrational_entropy_J_per_K_mol_atoms": {"50 K": 3.5, "100 K": 8.2, "200 K": 16.3, "298 K": 22.6, "600 K": 36.5, "1000 K": 48.2}, "isochoric_heat_capacity_J_per_K_mol_atoms": {"50 K": 4.9, "100 K": 9.0, "200 K": 14.3, "298 K": 17.4, "600 K": 21.9, "1000 K": 23.7}, "isochoric_specific_heat_at_298_K_J_per_g_K": 0.696, "mean_on_site_force_constant_N_per_m": {"Cr": 943, "O": 300}, "rms_displacement_along_one_axis_at_298_K_Å": null, "rms_displacement_along_one_axis_at_0_K_Å": null, "rms_displacement_by_axis_at_298_K_Å": null}, "measured": ["Measured: heat capacity 16.57 cal/(mol K) (298 K).", "Measured: heat capacity 69.34 J/(mol K), or 17.34 J/(K·mol of atoms) (298 K).", "Measured: heat capacity 69.3 J/(mol K), or 17.3 J/(K·mol of atoms) (298 K).", "Measured: standard entropy 72 J/(mol K) (298 K)."], "ground_state": {"method": "r²SCAN+rVV10", "program": "dft", "energy_above_hull_meV_per_atom": 43, "magnetic_order": "none"}, "notes_on_the_results": {"notes": ["No mode is imaginary at the wavevectors that were calculated. Between them the interpolation dips to 11i cm⁻¹ in a few modes, which is probably its own error. Calculated directly at q = (1/8, 1/8, 1/8), where it gave 4i, the lowest mode is 20 cm⁻¹.", "The zone's boundary is listed only where a wave doubles the cell. The softest mode there has 52% of its kinetic energy on Cr and 48% on O, and moves the atoms mostly along c.", "The displacements are unsettled and may be far off, and the sums at 50 to 200 K are less sure than the rest, since they rest on the longest waves, which the interpolation makes too soft.", "The dispersion's lines are in the reciprocal axes of the conventional cell, and run from Γ up to the wave that doubles the primitive cell. A point with * is interpolated, which is least sure for the lowest branches, and can make a real mode imaginary. At ζ = 0 the longitudinal modes have their shift for that direction. Here the interpolation may well make the lowest modes too soft."]}, "run_times": {"this_property": ["r²SCAN+rVV10 single point, 2 runs (8 atoms, 288 k-points): 12 to 58 s each on 4 vCPUs.", "r²SCAN+rVV10 single point, 170 runs: from 5 s (8 atoms, 288 k-points) to 2.1 min (64 atoms, 36 k-points) on 16 vCPUs, summing to 82 min.", "r²SCAN DFPT permittivity and Born charges with their ground state (8 atoms, 144 k-points, further k-points of its own for the field's response): 9 s on 16 vCPUs (AMD EPYC).", "phonopy, phonon spectrum and thermal properties from given force constants (8 atoms): 3 s on 4 vCPUs (AMD EPYC).", "phonopy, phonon density of states from given force constants (8 atoms): 2 s on 4 vCPUs (AMD EPYC).", "phonopy, phonon dispersion from given force constants (8 atoms): 2 s on 4 vCPUs (AMD EPYC).", "Together these used 22 vCPU-hours."]}}